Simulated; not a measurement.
{"formula": "Cu3C12N8H12", "space_group": "P-1", "property": "a calculation that gave no result", "of": {"calculation": "the peeling of one layer"}, "method": {"name": "the peeling of one layer, for the crystal as relaxed in r²SCAN+rVV10", "program": "The DFT code for the ground state"}, "notes": ["The remaining notes are on the crystal's structure and ground state.", "Without a U, the gap in r²SCAN+rVV10 of a compound with moments on an open d shell can be several times too narrow.", "r²SCAN+rVV10 can choose the wrong magnetic order, or give one to a crystal that really has none."], "caution": "The crystal's structure or ground state is in some doubt; see the notes after the results.", "structure": {"cell": {"a": 5.426, "b": 6.462, "c": 10.017, "alpha": 105.51, "beta": 89.34, "gamma": 90.46}, "sites": [["Cu", "1a", 0, 0, 0], ["Cu", "1c", 0, 0.5, 0], ["Cu", "1f", 0.5, 0, 0.5], ["C", "2i", 0.0467, 0.4205, 0.7025], ["C", "2i", 0.0708, 0.6952, 0.4141], ["C", "2i", 0.2195, 0.9525, 0.7384], ["C", "2i", 0.2817, 0.7248, 0.236], ["C", "2i", 0.453, 0.8039, 0.8592], ["C", "2i", 0.435, 0.213, 0.2668], ["N", "2i", 0.0888, 0.5979, 0.1839], ["N", "2i", 0.2336, 0.9105, 0.8622], ["N", "2i", 0.2782, 0.7884, 0.3748], ["N", "2i", 0.4155, 0.8819, 0.6574], ["H", "2i", 0.0234, 0.7146, 0.5213], ["H", "2i", 0.0668, 0.0339, 0.7078], ["H", "2i", 0.217, 0.5101, 0.7127], ["H", "2i", 0.2623, 0.287, 0.3065], ["H", "2i", 0.4238, 0.7703, 0.173], ["H", "2i", 0.4856, 0.253, 0.0551]], "relaxed_in": "r²SCAN+rVV10", "starting_structure": "a measured one from the Crystallography Open Database"}, "ground_state": {"method": "r²SCAN+rVV10", "program": "dft", "energy_above_hull_meV_per_atom": 207, "magnetic_order": "ferromagnetic", "kind_of_order_is_decided_in_this_method": false}, "notes_on_the_results": {"notes": ["The crystal's layers are hooked into each other, so they can't be taken apart.", "The remaining notes are on the crystal's structure and ground state.", "Its volume ends 6% smaller than in the measured structure from which it began. The calculation leaves out thermal and zero-point expansion.", "The magnetic order is undecided, since the lowest states are too close to rank with confidence."]}}